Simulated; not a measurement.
{"formula": "LaYS3", "space_group": "Pnma", "property": "large polarons", "method": {"name": "r²SCAN, by Fröhlich's model and Feynman's solution of it, from the band masses, the Born charges and the vibrations at Γ", "program": "dft", "known_error": "In our tests on six simple semiconductors and halides, the electrons' coupling lay within 20% of the value that follows from measurements in five (listed by Devreese, arXiv:cond-mat/0004497) and was half of it in CuCl (whose measured phonon we took from memory), and holes, edges of d or f bands and compounds of Pb, Bi or Po weren't tested."}, "notes": ["Masses are in electron masses, at the polar phonons' energy from each band edge, and α is the Fröhlich coupling. The model leaves out short-range forces, which can trap a carrier whatever its α.", "Here k is in the reciprocal vectors of the cell that is given.", "The remaining notes are on the crystal's structure and ground state.", "The gap in r²SCAN is typically 20 to 30% too narrow, by our tests."], "caution": "Some of these results are doubtful; see the notes after them.", "structure": {"cell": {"a": 7.493, "b": 4.056, "c": 15.453}, "sites": [["La", "4c", 0.1425, 0.25, 0.1999], ["Y", "4c", 0.2716, 0.25, 0.9565], ["S", "4c", 0.0127, 0.25, 0.3961], ["S", "4c", 0.1517, 0.25, 0.7851], ["S", "4c", 0.372, 0.25, 0.5599]], "relaxed_in": "r²SCAN", "starting_structure": "a calculated one from the Alexandria database"}, "values": {"electron_frohlich_coupling": 1.21, "electron_polaron_binding_meV": 45, "electron_polaron_mass_m_e": 0.58, "hole_frohlich_coupling": null, "hole_polaron_binding_meV": null, "hole_polaron_mass_m_e": null, "mean_longitudinal_polar_phonon_meV": 37}, "ground_state": {"method": "r²SCAN", "program": "dft", "energy_above_hull_meV_per_atom": 8, "magnetic_order": "none"}, "notes_on_the_results": {"notes": ["ε∞ is 6.91 and ε₀ is 18.7, and 1/ε∞ − 1/ε₀, as a mean over directions, is 0.0913. The longitudinal polar modes that screen most lie between 31 and 41 meV.", "Electrons, at Γ: the conductivity mass is 0.47, and α uses ⟨√m⟩² = 0.47. Summed over the polar modes, α is 1.21, and with a mean phonon of 37 meV the length √(ħ/2mω) is 14.9 Å. The polaron is bound by 45.1 meV, and its mass is 0.58.", "Holes, at a point near k = (0.42, 0, 0): the conductivity mass is 1.1, and α uses ⟨√m⟩² = 1.1. Summed over the polar modes, α is 1.90, and with a mean phonon of 37 meV the length √(ħ/2mω) is 9.6 Å. The polaron is bound by 71.2 meV, and its mass is 1.6. None of these numbers for the holes counts as a value, since in r²SCAN another valley at Γ, or a flat stretch of the band, lies within 0.05 eV of their edge, and the model leaves that out.", "With so narrow a calculated gap, ε∞ and a light band's mass can be far off, and the polarons' values with them.", "The remaining notes are on the crystal's structure and ground state.", "The crystal lies 8 meV per atom above another structure of this formula, one from the Materials Project in space group P2_1/m."]}, "run_times": {"this_property": ["r²SCAN DFPT Γ-point phonons, permittivity and Born charges with their ground state (20 atoms, 60 k-points, further k-points of its own for the field's response): 2.6 min on 16 vCPUs (Intel Xeon).", "r²SCAN single point with band energies, 2 runs (20 atoms, 24 k-points): 20 s (bands at 56 k-points) and 37 s (bands at 99 k-points) on 16 vCPUs (Intel Xeon).", "r²SCAN single point with band energies, 3 runs (20 atoms, 24 k-points): from 14 s to 16 s (both of those: bands at 4 k-points) on 4 vCPUs (Intel Xeon), summing to 46 s.", "Together these used 60 vCPU-minutes."]}}